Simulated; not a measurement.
{"formula": "Ca2Ag6Ga", "space_group": "R-3m", "property": "relaxed structure and formation energy", "method": {"name": "r²SCAN", "program": "dft", "known_error": "On alloys and other crystals with few anions or none in our tests, it missed measured formation enthalpies by 0.05 eV per atom and volumes by 1.5% on average. Its competing phases and elements may have used any of our builds. Put on one zero, their energies agreed within 0.13 meV per atom in nine of ten, but about one magnetic run in fifty ended in another state."}, "notes": ["A learned potential took the relaxation's first steps, and DFT finished it. No distortion of lower symmetry was looked for, except any that an order of spins or orbitals brings, so the crystal may be unstable against one.", "The hull is built from a list of measured and predicted phases of these elements, in the same method. Most of those were relaxed by a learned potential and then loosely by DFT, which in a few left the potential's cell as it was.", "In our tests the cohesive energies of 22 transition metals missed by 0.4 eV per atom on average, and a compound carries its elements' errors in proportion.", "The states at the Fermi level are averaged over about 0.1 eV.", "The formation energy is relative to fcc Ca, fcc Ag and α-Ga.", "Our list of phases has no other structure of this formula, so none was compared."], "values": {"formation_energy_eV_per_atom": -0.224, "energy_above_hull_meV_per_atom": 40, "cohesive_energy_eV_per_atom": 2.92, "band_gap_eV": 0.0, "states_at_fermi_level_per_eV_per_atom": 0.31, "unenhanced_sommerfeld_coefficient_mJ_per_K2_per_mol_of_atoms": 0.74, "density_g_per_cm3": 7.1, "volume_Å3_per_atom": 20.71, "magnetic_order": "none", "dimensions_of_bonding": 3, "is_polar": false, "nearest_neighbours_Å": {"Ag–Ga": 2.67, "Ca–Ag": 3.15}, "neighbours": {"Ca": "9 Ag (6 at 3.15 and 3 at 3.37 Å), 3 Ga at 3.45 Å and 3 Ca at 3.74 Å", "Ag": "1 Ga at 2.67 Å, 6 Ag (2 at 2.81, 2 at 2.89 and 2 at 2.90 Å) and 3 Ca (2 at 3.15 and 1 at 3.37 Å)", "Ga": "6 Ag at 2.67 Å and 6 Ca at 3.45 Å [icosahedron]"}, "lowest_mixture_of_other_formulas": [{"formula": "Ca2Ag7", "space_group": "Cmcm", "share_of_atoms": 0.75, "formation_energy_eV_per_atom": -0.218, "structure_is_from": "the Materials Project"}, {"formula": "CaGa2", "space_group": "P6_3/mmc", "share_of_atoms": 0.167, "formation_energy_eV_per_atom": -0.601, "structure_is_from": "the Materials Project"}, {"formula": "Ag", "share_of_atoms": 0.083}], "energy_above_that_mixture_meV_per_atom": 40}, "structure": {"cell": {"a": 5.792, "c": 19.246}, "sites": [["Ca", "6c", 0, 0, 0.2898], ["Ag", "18h", 0.1668, 0.8332, 0.5585], ["Ga", "3a", 0, 0, 0]], "relaxed_in": "r²SCAN", "before_relaxation": {"source": "a calculated one from the Alexandria database", "space_group": "R-3m", "cell": {"a": 5.895, "c": 19.188}, "sites": [["Ca", "6c", 0, 0, 0.2885], ["Ag", "18h", 0.1664, 0.8336, 0.5593], ["Ga", "3a", 0, 0, 0]]}}, "notes_on_the_results": {"notes": ["No lower state came from starting with parallel spins."]}, "run_times": {"relaxation_and_ground_state": ["The learned potential PET-MAD, first guess at the structure, which DFT may not use (9 atoms): 11 s on 4 vCPUs (AMD EPYC).", "r²SCAN single point, 5 runs (9 atoms): from 12 s (196 k-points, light settings) to 25 s (675 k-points) on 4 vCPUs (Intel Xeon), summing to 88 s.", "r²SCAN relaxation, 2 runs (9 atoms): 6 s (245 k-points, 4 steps) and 9 s (675 k-points, 5 steps) on 16 vCPUs (AMD EPYC).", "r²SCAN single point with band energies (9 atoms, 245 k-points, bands at 154 k-points): 10 s on 16 vCPUs (AMD EPYC).", "Together these used 13 vCPU-minutes."]}}